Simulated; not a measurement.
{"formula": "Mg2Mn3ScS8", "space_group": "C2/m", "property": "magnetic moments under pressure", "method": {"name": "r²SCAN, from cells of slightly less and more volume with the shape and atoms relaxed, at 0 K", "program": "dft", "known_error": "In our tests of r²SCAN on three strongly magnetic metals, the net moment's fall with pressure was within 12% of the measured one in two of them, but three times too small in YFe₂, and in 29 crystals whose d ln m/d ln V was 1 or more, another meta-GGA found no magnetic order in half, and typically differed by a factor of two in the rest."}, "notes": ["The remaining notes are on the crystal's structure and ground state.", "r²SCAN can give a metal moments that are too large, or that the real one lacks, and can choose the wrong order."], "caution": "Some of these results are doubtful; see the notes after them.", "values": {"log_moment_slope_with_log_volume": 0.37, "hydrostatic_bulk_modulus_GPa": 73.1}, "structure": {"cell": {"a": 12.43, "b": 7.504, "c": 7.506, "beta": 127.13}, "sites": [["Mg", "4i", 0.376, 0, 0.6318], ["Mn", "2a", 0, 0, 0], ["Mn", "4e", 0.25, 0.25, 0], ["Sc", "2c", 0, 0, 0.5], ["S", "4i", 0.2367, 0, 0.2243], ["S", "4i", 0.2551, 0, 0.7937], ["S", "8j", 0.0114, 0.2298, 0.7651]], "relaxed_in": "r²SCAN", "starting_structure": "a calculated one from the Alexandria database"}, "ground_state": {"method": "r²SCAN", "program": "dft", "energy_above_hull_meV_per_atom": 64, "magnetic_order": "ferrimagnetic"}, "notes_on_the_results": {"notes": ["With 2% less and more volume (steps of 0.02 in ln V), and the shape and atoms relaxed, in the same magnetic order, the pressure changes by +1.52 and −1.41 GPa, which is a bulk modulus of 73.1 GPa. Each 1% of volume changes a by 0.39%, b by 0.30% and c by 0.28%, and the angles too.", "The integral of the spin density's size, which is 0.93 μB per atom, changes by −0.73% when squeezed and by +0.74% when stretched, so d ln m/d ln V is 0.37. The net moment changes by +0.008 and −0.007 μB per formula unit.", "Its elastic constants didn't settle whether the structure is mechanically stable, and these results are for it with its symmetry kept.", "The remaining notes are on the crystal's structure and ground state.", "The crystal's relaxation began in space group R-3m with 14 atoms in the primitive cell, and didn't keep that symmetry.", "Against the structure on which the magnetic orders were first compared, the lowest one's relaxation strains the crystal by up to 4.7% and shifts atoms by up to 0.12 Å.", "The ground state's bands, in r²SCAN, touch or overlap only slightly, and that functional can close a real gap."]}, "run_times": {"this_property": ["r²SCAN relaxation in a fixed cell, 7 runs (14 atoms, 320 k-points, spin-polarised): from 42 s (2 steps) to 2.1 min (4 steps) on 16 vCPUs (Intel Xeon), summing to 9.8 min."]}}